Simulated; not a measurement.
{"formula": "Mg3Pt4Al", "space_group": "P4/mmm", "property": "optical response and colour of a metal", "method": {"name": "r²SCAN", "program": "dft", "known_error": "In our tests on 21 metals, its reflectance near 633 nm missed the measured one by 4 percentage points in the median, but by 19 to 28 in copper, TiN and AuAl₂, and in an earlier test by 38 in VN."}, "notes": ["The spectrum is that of independent particles, without local fields or spin–orbit coupling. The free electrons' damping isn't calculated, but taken as 0.1 eV. The transitions between bands are smeared by 0.1 eV, and their lifetimes, which would smooth peaks and dips, are left out.", "A reflectance is a flat surface's at normal incidence, and the colour is that of its mirror reflection in daylight. They and ε are means over polarisations. The film is free-standing and has that mean ε, and the sunlight is AM1.5G. The sphere is far smaller than the wavelength, and a value for a range is a mean over photon energy.", "The lowest plasmon is taken as the first energy at which ε₁ rises through zero with an ε₂ under 2, or under 5 if that zero is sharp. The strongest peak of energy loss can lie far higher. Over 8 eV ε₁ often grazes zero, so the plasmon can be many eV wide, and another zero could have counted. Its energy hasn't been tested against measurement."], "values": {"unscreened_plasma_energy_of_free_electrons_eV": 6.1, "polarisation_of_plasmon_and_onset": "none, as they are those of the mean ε", "lowest_plasmon_eV": 18.08, "interband_onset_eV": null, "reflectance_percent": {"450 nm": 55, "550 nm": 56, "633 nm": 62, "650 nm": 63}, "permittivity_at_633_nm": {"ε1": -8.1, "ε2": 15}, "interband_ε2": {"0.5 eV": 75, "0.75 eV": 51, "1 eV": 26, "1.25 eV": 22, "1.5 eV": 19, "2 eV": 14, "3 eV": 11, "5 eV": 5.0}, "plasmonic_quality_−ε1/ε2_at_633_nm": 0.53, "colour_CIELAB": {"L*": 80, "a*": 4, "b*": 2, "C*": 4}, "sunlight_absorbed_by_an_opaque_piece_percent": 33, "daylight_through_a_10_nm_film_percent": 30, "width_of_hyperbolic_range_eV": 0.0, "absorption_of_a_small_sphere_in_water_um2_per_um3": {"400 to 700 nm": 19, "700 to 1350 nm": 4.9}, "mean_interband_ε2_from_800_to_2500_nm": 37}, "structure": {"cell": {"a": 2.938, "c": 14.108}, "sites": [["Mg", "1a", 0, 0, 0], ["Mg", "2g", 0, 0, 0.2518], ["Pt", "2h", 0.5, 0.5, 0.1263], ["Pt", "2h", 0.5, 0.5, 0.3883], ["Al", "1b", 0, 0, 0.5]], "relaxed_in": "r²SCAN", "starting_structure": "a calculated one from the Alexandria database"}, "ground_state": {"method": "r²SCAN", "program": "dft", "energy_above_hull_meV_per_atom": 9, "magnetic_order": "none"}, "notes_on_the_results": {"notes": ["The mean ε₁ first rises through zero at 6.88 eV, but with an ε₂ of 3.9 that is too damped to count as a plasmon. With such a loss a zero counts only if its width is under a fifth of its energy, and this one's width is more than that energy. The lowest zero that is sharp, or has little loss, is the plasmon at 18.08 eV.", "Up to 8 eV, the mean ε₂ of the transitions between bands has a local peak of 87 at 0.6 eV. It is already over 1 at 0.3 eV, the lowest energy that is looked at, so no onset is given. A clear window, in which it stays under 1 just above the plasmon, is looked for only where the plasmon lies under 5 eV.", "At 633 nm, by axis, ε is −5.6 + 16i across c and −13 + 14i along c. Depending on the polarisation, it reflects 58% across c and 70% along c, a contrast of 12 points.", "The absorption of a small sphere of it in water has no strong, clear peak between 0.5 and 5 eV, but rises to 76 μm² per μm³ by 5 eV. The sphere's plasmon needs ε₁ near −3.5 and a small ε₂.", "From 5.69 eV to 7.22 eV, ε₁ is negative for one polarisation and positive for another, and that is the widest of several such stretches. But to count as hyperbolic it has to be larger in size than ε₂ in both, and no such range is 0.05 eV wide. Within that stretch it comes nearest at 6.74 eV, where ε is −0.30 + 4.1i across c and 0.28 + 3.8i along c."]}, "run_times": {"this_property": ["r²SCAN single point with independent-particle optics (8 atoms, 484 k-points, 58 empty bands): 9.6 min on 4 vCPUs (AMD EPYC)."]}}